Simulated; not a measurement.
{"property": "how strain changes a point defect's energies", "host": "C54 TiSi2", "formula": "TiSi2", "defect": "Y on a site of Ti", "symbol": "Y_Ti", "method": "Plane-wave PAW DFT, in a supercell of 96 sites with 4×4×4 k-points, Methfessel–Paxton smearing of 0.2 eV and the defect's own symmetry, at 0 K and without vibrations, dispersion or spin–orbit coupling. It started on that site and was rattled and relaxed, and no other site was searched. PBEsol relaxed the atoms to 0.005 eV/Å without strain, and to 0.01 at each strain of the series. r²SCAN and RPBE each moved the atoms again, without strain. Each method has its own lattice and elastic constants, and its cutoff's middle is 390 eV in PBEsol, 450 eV in r²SCAN and 390 eV in RPBE. Each relaxed cell was searched for lower electronic states of that symmetry. A strained one starts from the unstrained structure and magnetic order, so another form may come lower under strain. Dipoles come from the stress less the perfect supercell's, averaged over the defect's own symmetry.", "known_error": "On about 4×4×4 k-points the main method (PBEsol, or RPBE in Fe, Co and Ni) missed 63 measured volumes of solutes and vacancies in elemental metals by just over 25% of their mean size on average, with every clear sign right, which narrowly fails a mark that was set beforehand. It was worst in iron and for both vacancies that were checked, whose contractions came out about twice the measured ones. No compound was checked. The series' departures from straight lines depend on the k-mesh, and are unsure.", "definitions": "Strain and stress are positive in tension. The conventional cell's a lies along x and its b in the plane of x and y, and tensors are listed as xx, yy, zz, yz, xz and xy. The elastic dipole is minus the formation energy's slope in the strain, with the atoms' chemical potentials fixed. The relaxation volume is that energy's slope in the pressure, where 1 Å³ is 6.24 meV/GPa. It's the crystal's change of volume at a fixed number of sites. An atom's listed neighbours are only its nearest, and may leave out bonds that are over about a tenth longer. Under biaxial strain the crystal is a film on the named plane with a free face, and under uniaxial stress a bar along the named direction with free sides, both by linear elasticity.", "notes": ["In this host the slopes under biaxial strain or uniaxial stress may depend on the k-mesh. In three of eight repeats on a finer k-mesh in non-cubic metals, a single defect's slope under biaxial strain or uniaxial stress moved by 12 to 17%, while its volume held."], "host_crystal": {"space_group": "Fddd", "a_b_c_Å": {"PBEsol": [4.761, 8.179, 8.499], "r²SCAN": [4.779, 8.228, 8.52], "RPBE": [4.836, 8.321, 8.611]}, "volume_per_atom_Å3": {"PBEsol": 13.79, "r²SCAN": 13.96, "RPBE": 14.44}, "bulk_modulus_GPa": {"PBEsol": 151, "r²SCAN": 147, "RPBE": 133}, "elastic_constants_in_PBEsol_GPa": {"C11": 336, "C12": 31, "C13": 87, "C22": 338, "C23": 27, "C33": 428, "C44": 76, "C55": 111, "C66": 124}}, "structure_in_PBEsol": {"point_group_within_0.04_Å": "222", "in_words": "One Y has 4 Si at 2.66 Å and 6 Si at 2.83 to 2.86 Å, and lies on a site of Ti, which in the perfect crystal has 10 neighbours at a mean 2.66 Å.", "nearest_atoms_Å": ["Y 0.00 0.00 0.00", "Si -1.24 0.74 -2.23", "Si 1.24 0.74 2.23", "Si -1.24 -0.74 2.23", "Si 1.24 -0.74 -2.23", "Si -2.46 -1.40 -0.02", "Si -2.46 1.40 0.02", "Si 2.46 -1.40 0.02", "Si 2.46 1.40 -0.02", "Si 0.00 -2.86 0.00", "Si 0.00 2.86 0.00"]}, "Bader_charges_and_volumes_in_PBEsol": "Y +1.17 e and 13.2 Å³; the perfect host's Si -0.54 e and 15.6 Å³; the perfect host's Ti +1.08 e and 10.2 Å³", "elastic_dipole_eV": {"PBEsol": [13.9, 11.6, 17.4, 0.0, 0.0, 0.0], "r²SCAN": [14.9, 12.4, 18.8, 0.0, 0.0, 0.0], "RPBE": [13.4, 11.1, 16.8, 0.0, 0.0, 0.0]}, "relaxation_volume_Å3": {"PBEsol": 14.7, "r²SCAN": 16.2, "RPBE": 16.0}, "slopes_of_the_formation_energy": {"meV_per_%_of_biaxial_strain": {"(0 0 1)": {"PBEsol": -209, "r²SCAN": -225, "RPBE": -199}}, "meV_per_%_of_strain_under_uniaxial_stress": {"[1 0 0]": {"PBEsol": -95, "r²SCAN": -106, "RPBE": -92}}}, "agreement_of_the_methods": "Each of the defect's volumes and slopes has 3 methods. Of the 3 that aren't close to zero, they agree on every sign, and their range is a median 12% of the largest size.", "series_in_PBEsol": {"hydrostatic_pressure": {"volume_change_%": [-1.5, 0.0, 1.5], "pressure_GPa": [2.35, 0.0, -2.19], "defect": {"change_in_formation_energy_meV": [211, 0, -206], "mean_distance_from_Y_to_its_10_nearest_Si_Å": [2.751, 2.767, 2.783]}}, "biaxial_strain_on_(0 0 1)": {"strain_%": [-2.0, -1.0, 0.0, 1.0, 2.0], "stress_GPa": [-7.89, -3.73, 0.0, 3.33, 6.28], "volume_change_per_unit_strain": 1.73, "defect": {"change_in_formation_energy_meV": [436, 213, 0, -204, -399], "mean_distance_from_Y_to_its_10_nearest_Si_Å": [2.731, 2.749, 2.767, 2.785, 2.804]}}, "uniaxial_stress_along_[1 0 0]": {"strain_%": [-1.0, 0.0, 1.0], "stress_GPa": [-3.27, 0.0, 3.06], "volume_change_per_unit_strain": 0.73, "defect": {"change_in_formation_energy_meV": [96, 0, -95], "mean_distance_from_Y_to_its_10_nearest_Si_Å": [2.759, 2.767, 2.775]}}}, "run_times": ["PBEsol relaxation, in the DFT code (96 atoms): 11 s on 32 vCPUs (AMD EPYC).", "PBEsol relaxation and search for lower states of the perfect supercell, in the DFT code (96 atoms): 91 s on 32 vCPUs (AMD EPYC).", "PBEsol relaxation and search for lower states, in the DFT code (96 atoms): 133 s on 32 vCPUs (AMD EPYC).", "PBEsol relaxations and searches for lower states under strain of the perfect supercell, in the DFT code, 3 runs (96 atoms): 197 to 378 s each on 32 vCPUs (AMD EPYC).", "PBEsol relaxations and searches for lower states under strain, in the DFT code, 3 runs (96 atoms): 292 to 1,389 s each on 32 vCPUs (AMD EPYC, Intel Xeon).", "r²SCAN relaxation and search for lower states of the perfect supercell, in the DFT code (96 atoms): 160 s on 32 vCPUs (AMD EPYC).", "r²SCAN relaxation and search for lower states, in the DFT code (96 atoms): 471 s on 32 vCPUs (AMD EPYC 9755).", "RPBE relaxation and search for lower states of the perfect supercell, in the DFT code (96 atoms): 89 s on 32 vCPUs (AMD EPYC).", "RPBE relaxation and search for lower states, in the DFT code (96 atoms): 448 s on 32 vCPUs (Intel Xeon)."]}